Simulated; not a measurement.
{"formula": "K3Ba2PaS6", "space_group": "C2/m", "property": "band gap under pressure", "method": {"name": "r²SCAN+rVV10, from cells of slightly less and more volume with the shape and atoms relaxed, at 0 K", "program": "dft", "known_error": "In our tests of r²SCAN on nine mostly stiff crystals without moments, the gap's dE/d ln V was on average 1.0 eV from the measured one and its dE/dP 7 meV per GPa, though a soft crystal's error per GPa can be many times that."}, "notes": ["The slopes leave out spin–orbit coupling, which can change them.", "The remaining notes are on the crystal's structure and ground state.", "Few compounds of Pa have been made, so a missing competing phase is likelier than usual.", "The gap in r²SCAN+rVV10 is typically 20 to 30% too narrow, by our tests.", "With spin–orbit coupling a gap in r²SCAN+rVV10 is usually too narrow, so it needn't be nearer the real one than the gap without."], "caution": "Some of these results are doubtful; see the notes after them.", "structure": {"cell": {"a": 7.627, "b": 13.18, "c": 7.63, "beta": 109.78}, "sites": [["K", "2a", 0, 0, 0], ["K", "4g", 0, 0.3304, 0], ["Ba", "4h", 0, 0.1663, 0.5], ["Pa", "2d", 0, 0.5, 0.5], ["S", "4i", 0.2839, 0, 0.7114], ["S", "8j", 0.2166, 0.3551, 0.7148]], "relaxed_in": "r²SCAN+rVV10", "starting_structure": "a calculated one from the Alexandria database"}, "values": {"gap_slope_with_pressure_meV_per_GPa": 18.0, "gap_slope_with_log_volume_eV": -0.58, "least_direct_gap_slope_with_log_volume_eV": -0.57, "hydrostatic_bulk_modulus_GPa": 32.5}, "ground_state": {"method": "r²SCAN+rVV10", "program": "dft", "energy_above_hull_meV_per_atom": 0, "band_gap_eV": 2.3, "band_gap_with_spin_orbit_eV": 2.18, "magnetic_order": "none"}, "notes_on_the_results": {"notes": ["With 2% less and more volume (steps of 0.02 in ln V), and the shape and atoms relaxed, the pressure changes by +0.68 and −0.62 GPa, which is a bulk modulus of 32.5 GPa. Each 1% of volume changes a by 0.22%, b by 0.26% and c by 0.49%, and the angles too.", "The r²SCAN+rVV10 gap changes by +12 meV when squeezed and by −12 meV when stretched, so dE/d ln V is −0.58 eV and dE/dP is 18.0 meV per GPa.", "The gap stays direct, so the least direct gap has nearly the same slope.", "A slope of under 1 eV in the volume is within the method's error, so even its sign is unsure."]}, "run_times": {"this_property": ["r²SCAN+rVV10 relaxation in a fixed cell, 7 runs (12 atoms, 96 k-points): from 14 s (3 steps) to 37 s (5 steps) on 16 vCPUs (Intel Xeon), summing to 2.9 min.", "r²SCAN+rVV10 single point with band energies (12 atoms, 3×3×3 k-mesh, bands at 25 k-points): 21 s on 4 vCPUs (Intel Xeon).", "r²SCAN+rVV10 single point with band energies, 2 runs (12 atoms, 3×3×3 k-mesh, bands at 44 k-points): 8 to 11 s each on 16 vCPUs (Intel Xeon).", "Together these used 53 vCPU-minutes."]}}